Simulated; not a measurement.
{"material": "amorphous Si₇₈B₂₂ oxynitride with 58% N", "family": "silicate glasses and oxynitrides", "design": {"base": "Si", "second": "B", "second_percent": 22, "third": null, "third_percent": 0, "fourth": null, "fourth_percent": 0, "nitrogen": 58}, "nominal_atomic_percent": {"B": 8.92, "N": 34.47, "O": 24.96, "Si": 31.64}, "method": "One cell of this glass, which learned potentials quenched from the melt and DFT then relaxed. One cell's values scatter about the glass's. Springs kept the hot anions from pairing. So fast a quench leaves more disorder than a real glass has, and the composition may really crystallise or unmix. VASP then calculated the cells in r²SCAN+rVV10 at one k-point, without spin. A cell counts as relaxed if no force is over 0.15 eV/Å. A learned potential proposes how the ions follow a strain or a field, and directions in which it slides are pinned. That can leave one cell's modulus a fifth too high. The moduli are Voigt's averages, an upper bound. Neighbours are counted within 1.32 times the cation's usual distance to its three nearest anions, and their means are over the cations. The mean bond length averages each kind of bond's median. The formation energy is from the elements' crystals and molecules, whose runs had their own cutoff and k-meshes, with no correction. The electrons' responses are plain r²SCAN's. The spectrum is of independent electrons on a finer mesh, with the empty bands raised by HSE06's shift. Tauc's line is fitted where α is 30,000 to 200,000 per cm, and no gap is given where it ends well below the cells' lowest transitions. The index is at 633 nm, from ε∞ in a finite field, with that spectrum's dispersion.", "check_against_measurements": {"summary": "Against measurements on dense films and bulk glasses of oxides and oxynitrides, this method's mean error, and its root-mean-square error in a change, were: density 1% low and 5% (45 cases); Young's modulus 18% low and 21% (29 cases); index 1% high and 3% (34 cases); dielectric constant κ 3% low and 37% (76 cases); Tauc gap 13% low and 23% (31 cases, and 1 with no value). Over amorphous materials of all sorts, they were 1% high and 2% for 50 bond lengths, and 1% high and 13% for 53 coordination numbers. No formation energy or thermal conductivity was compared.", "properties": {"density": {"bar": "met", "least_change_taken_as_resolved": "12%"}, "Young's modulus": {"bar": "missed, with an error in a change of 21% (23% among films), against a bar of 11% and 64% for predicting no change", "least_change_taken_as_resolved": "26%"}, "refractive index": {"bar": "missed, with an error in a change of 4.1% among films, against a bar of 3.5% and 19% for predicting no change", "least_change_taken_as_resolved": "7%"}, "dielectric constant κ": {"bar": "missed, with an error in a change of 37% (45% among films), against a bar of 15% and 90% for predicting no change", "least_change_taken_as_resolved": "57%"}, "Tauc gap": {"bar": "missed, with an error in a change of 23%, against a bar of 9% and 39% for predicting no change", "least_change_taken_as_resolved": "26%"}, "mean bond length": {"bar": "missed, with an error in a change of 2.7% among films, against a bar of 2% and 22% for predicting no change", "least_change_taken_as_resolved": "4%"}, "mean coordination number": {"bar": "missed, with an error in a change of 13% (15% among films), against a bar of 10% and 69% for predicting no change", "least_change_taken_as_resolved": "17%"}}}, "caution": "Some of these results are doubtful; see the notes after them.", "atoms_in_the_cell": {"B": 9, "N": 35, "O": 25, "Si": 32}, "density_g_per_cm3": 2.6, "youngs_modulus_gpa": 144.357, "mean_coordination": 3.707, "mean_bond_length_angstrom": 1.652, "formation_energy_ev_per_atom": -1.682, "static_dielectric_constant": 5.844, "refractive_index": 1.792, "tauc_gap_ev": 4.14, "bulk_modulus_gpa": 98.085, "shear_modulus_gpa": 57.526, "electronic_dielectric_constant": 3.133, "hse06_gap_between_levels_at_gamma_ev": 3.546, "failures": [], "structure_from_the_learned_potential": {"cubic_cell_side_angstrom": 10.645, "positions_angstrom": {"B": [[9.432, 1.8, 7.809], [2.521, 2.797, 7.484], [0.269, 8.625, 7.767], [2.217, 7.513, 1.726], [4.244, 6.538, 8.931], [9.619, 10.283, 6.611], [6.292, 3.486, 8.123], [10.396, 1.6, 9.983], [2.521, 1.031, 5.705]], "N": [[2.488, 3.196, 8.898], [5.989, 9.301, 4.094], [9.45, 5.18, 6.995], [6.677, 4.423, 7.154], [9.919, 8.857, 6.739], [3.574, 6.853, 1.531], [1.044, 1.02, 9.671], [3.064, 5.877, 9.428], [1.435, 7.953, 2.85], [1.538, 9.484, 7.788], [8.336, 2.304, 7.029], [1.886, 1.793, 4.65], [8.356, 10.365, 5.96], [10.248, 9.321, 0.895], [5.983, 2.556, 8.937], [2.241, 1.422, 7.119], [5.424, 6.428, 3.39], [5.863, 10.193, 9.451], [5.882, 8.535, 1.365], [1.611, 7.7, 0.405], [9.706, 6.603, 0.58], [0.476, 2.716, 2.509], [1.525, 4.447, 0.724], [0.364, 5.028, 9.329], [4.429, 7.785, 9.736], [9.662, 1.429, 0.597], [10.215, 0.666, 7.395], [7.831, 7.547, 5.051], [2.855, 2.054, 1.071], [9.201, 4.27, 0.916], [10.524, 7.696, 8.832], [3.032, 3.957, 3.396], [6.612, 5.929, 0.872], [7.835, 10.478, 2.051], [3.382, 10.552, 5.508]], "O": [[9.71, 2.341, 9.041], [0.728, 4.185, 5.074], [7.025, 1.739, 4.787], [6.041, 0.449, 6.947], [4.354, 0.6, 3.025], [5.461, 1.394, 0.722], [2.801, 3.642, 6.424], [9.549, 8.565, 3.381], [3.775, 1.036, 9.415], [9.736, 1.659, 4.508], [7.011, 8.637, 7.449], [2.168, 8.241, 5.721], [4.345, 9.069, 7.382], [8.38, 3.961, 4.953], [4.812, 4.702, 5.296], [8.411, 6.156, 2.861], [8.28, 2.624, 2.638], [0.561, 10.587, 3.12], [5.499, 7.047, 5.912], [10.345, 6.475, 4.639], [3.645, 8.701, 3.667], [0.998, 6.177, 6.933], [4.915, 5.96, 7.958], [2.875, 6.256, 4.429], [3.854, 10.022, 0.735]], "Si": [[10.543, 5.108, 0.318], [10.517, 6.067, 8.137], [5.468, 5.539, 6.528], [2.177, 3.473, 4.886], [0.186, 9.095, 2.569], [8.217, 5.769, 1.26], [1.145, 0.473, 8.035], [9.058, 7.127, 3.941], [6.64, 9.502, 2.501], [6.157, 7.535, 4.522], [4.344, 10.054, 4.135], [1.993, 4.619, 9.655], [3.089, 7.102, 10.563], [10.611, 7.886, 10.58], [9.127, 10.575, 1.101], [4.086, 0.864, 1.437], [8.194, 8.683, 6.305], [2.521, 1.86, 10.007], [0.063, 5.444, 5.802], [5.439, 6.813, 1.686], [8.259, 4.014, 6.593], [7.372, 1.056, 6.222], [2.044, 3.357, 1.97], [9.553, 2.824, 1.66], [5.806, 9.697, 7.797], [5.384, 1.23, 9.725], [2.893, 9.317, 6.697], [2.456, 7.778, 4.219], [8.356, 2.497, 4.222], [0.499, 1.476, 3.707], [5.056, 9.14, 10.589], [4.114, 5.33, 3.937]]}}, "structure_relaxed_by_dft": {"cubic_cell_side_angstrom": 10.641, "positions_angstrom": {"B": [[9.43, 1.799, 7.8], [2.523, 2.798, 7.48], [0.272, 8.617, 7.752], [2.214, 7.516, 1.736], [4.23, 6.534, 8.917], [9.616, 10.269, 6.603], [6.302, 3.495, 8.138], [10.4, 1.609, 9.973], [2.523, 1.035, 5.706]], "N": [[2.501, 3.2, 8.892], [5.979, 9.283, 4.109], [9.448, 5.178, 6.992], [6.683, 4.42, 7.154], [9.92, 8.84, 6.726], [3.572, 6.854, 1.521], [1.054, 1.03, 9.676], [3.032, 5.898, 9.407], [1.423, 7.945, 2.858], [1.536, 9.48, 7.783], [8.338, 2.298, 7.013], [1.886, 1.794, 4.648], [8.354, 10.355, 5.95], [10.235, 9.32, 0.909], [6.02, 2.558, 8.96], [2.235, 1.427, 7.117], [5.418, 6.425, 3.387], [5.878, 10.188, 9.448], [5.884, 8.543, 1.375], [1.608, 7.708, 0.412], [9.697, 6.602, 0.561], [0.475, 2.711, 2.5], [1.516, 4.431, 0.71], [0.358, 5.032, 9.318], [4.42, 7.783, 9.732], [9.647, 1.437, 0.582], [10.202, 0.651, 7.408], [7.822, 7.524, 5.058], [2.871, 2.06, 1.07], [9.196, 4.276, 0.92], [10.517, 7.707, 8.829], [3.025, 3.96, 3.388], [6.605, 5.943, 0.858], [7.832, 10.483, 2.063], [3.372, 10.545, 5.506]], "O": [[9.72, 2.353, 9.026], [0.723, 4.182, 5.071], [7.014, 1.74, 4.779], [6.035, 0.443, 6.932], [4.363, 0.58, 3.022], [5.474, 1.377, 0.733], [2.807, 3.647, 6.416], [9.548, 8.564, 3.405], [3.798, 1.051, 9.403], [9.73, 1.665, 4.508], [7.017, 8.633, 7.451], [2.172, 8.232, 5.727], [4.351, 9.062, 7.378], [8.37, 3.964, 4.949], [4.822, 4.688, 5.288], [8.404, 6.168, 2.846], [8.271, 2.626, 2.632], [0.549, 10.584, 3.131], [5.483, 7.034, 5.921], [10.339, 6.467, 4.634], [3.634, 8.687, 3.667], [1.0, 6.179, 6.932], [4.902, 5.916, 7.964], [2.88, 6.248, 4.428], [3.85, 10.016, 0.722]], "Si": [[10.535, 5.106, 0.311], [10.504, 6.078, 8.135], [5.466, 5.521, 6.533], [2.176, 3.478, 4.883], [0.181, 9.093, 2.578], [8.216, 5.778, 1.245], [1.146, 0.476, 8.038], [9.047, 7.123, 3.944], [6.629, 9.519, 2.518], [6.147, 7.521, 4.534], [4.337, 10.037, 4.143], [1.986, 4.62, 9.638], [3.076, 7.105, 10.554], [10.604, 7.893, 10.58], [9.116, 10.58, 1.101], [4.089, 0.86, 1.436], [8.195, 8.674, 6.297], [2.535, 1.859, 10.003], [0.065, 5.442, 5.801], [5.433, 6.817, 1.689], [8.259, 4.009, 6.591], [7.366, 1.05, 6.21], [2.04, 3.351, 1.965], [9.543, 2.825, 1.655], [5.81, 9.695, 7.795], [5.407, 1.23, 9.729], [2.893, 9.315, 6.7], [2.443, 7.767, 4.224], [8.348, 2.499, 4.215], [0.5, 1.481, 3.708], [5.062, 9.136, 10.584], [4.118, 5.319, 3.931]]}}, "notes_on_the_results": {"known_limit": "Over the 5 cells of amorphous Si₇₈B₂₂ oxynitride with 58% N, 10 of the 45 B atoms have only two neighbours. The learned potential's fast quench often leaves such atoms, so boron's coordination here, and the properties that depend on it, needn't be a real glass's."}, "run_times": ["melt and quench on the learned potential PET-MAD-S 1.6 (with VASP's single points, to correct its pressure), 6 runs (101 to 104 atoms): 7,670 to 7,921 s each on 4 vCPUs (AMD EPYC).", "r²SCAN+rVV10 relaxation in VASP, 6 runs (101 to 104 atoms): 178 to 5,125 s each on 16 vCPUs (AMD EPYC, Intel Xeon).", "r²SCAN response to a field in VASP, 3 runs (101 atoms): 1,124 to 1,240 s each on 16 vCPUs (AMD EPYC).", "r²SCAN+rVV10 force constants in VASP, 3 runs (101 atoms): 492 to 646 s each on 16 vCPUs (AMD EPYC).", "r²SCAN+rVV10 elastic constants in VASP, 5 runs (101 to 104 atoms): 832 to 1,029 s each on 16 vCPUs (AMD EPYC).", "HSE06 levels in VASP, 3 runs (101 atoms): 112 to 142 s each on 16 vCPUs (AMD EPYC, Intel Xeon).", "r²SCAN optical spectrum in VASP, 3 runs (101 atoms): 371 to 640 s each on 16 vCPUs (AMD EPYC, Intel Xeon)."]}